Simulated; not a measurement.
{"title": "Diffusion of Be through Cu, by vacancies", "series": ["Be in elemental metals, on the host's site", "Guests in Cu, on the host's site"], "method": "Plane-wave PAW DFT in our DFT code, in a neutral periodic cell of the ideal crystal, of fixed size, at 0 K, with no zero-point energy or spin–orbit coupling. The learned potential PET-MAD-S 1.6 proposed starting structures, and gives none of the values. r²SCAN relaxed them with quicker settings: a 2×2×2 k-mesh, a smearing of 0.2 eV, coarser grids, larger cores for a host's late metals, and plane waves that fade out around 390 eV. r²SCAN's energies are single points at those structures, on a 6×6×6 mesh (interpolated from a coarser one) with that cutoff at 450 eV and a search for lower electronic and magnetic states, and are extrapolated from a smearing of 0.1 eV to none. PBEsol, RPBE and optB86b-vdW gave single points on the coarse mesh, with spin only where r²SCAN has moments and with those structures stretched to each one's own lattice, and take r²SCAN's correction for the mesh.", "search": "The potential found 3 forms and tried 23 paths between them. r²SCAN then made 4 relaxations, screened the saddles that could matter by single points, and made 2 climbing-image elastic bands, from bent starts. No saddle's vibrations were calculated. The search allows one vacancy, within 4.6 Å of the guest, and at most one host atom on a wrong site, so it leaves out clusters of vacancies. This is diffusion through the perfect lattice, while in a real film grain boundaries are often much faster.", "definitions": "The migration barrier is the highest saddle of the lowest path found on which the guest can travel without end, over the defect's lowest form. The pair has to travel as a whole, so the vacancy must also get round the guest, or leave it and come back. A binding energy is positive where the two attract. The activation energies are the highest saddle over the lone guest on its site, with and without the cost of making the vacancy, and hold at low temperature while few guests are paired. But where a vacancy costs less than the binding energy, most guests on these sites are paired in equilibrium, so the one with equilibrium vacancies counts from the pair, and equals the migration barrier. Clusters aren't allowed for. A guest that prefers another sort of site has to pay that difference too. A removed host atom joins the host. A relaxation volume is by how much the defect would swell a free crystal, and directions are on the conventional cell's three axes.", "known_errors": "Against measurements, the main method's activation energies were 7% off on average (0.23 eV, and at worst 32% too low, for Pt in Pt) for self-diffusion in 9 metals, and 6% off on average (0.22 eV, and at worst 17% too high, for Al in Zr) for 14 solutes in Ni, W, Ti and Zr. Differences between guests in one host were off by 0.28 eV, which is 74% of their mean size, and 10 of the 11 over 0.3 eV had the right sign. That misses our mark for the differences. The barrier wasn't checked apart from the other terms. In tests, a final mesh 1.6 times as dense moved 9 barriers by 0.01 eV on average (0.4% of their size, and 0.03 eV at most), and 21 vacancies' formation energies by 0.03 eV on average (1.4% of their size, and 0.13 eV at most). Cells of twice the size moved 14 barriers by 0.09 eV on average (3.0% of their size, and 0.39 eV at most), and 12 vacancies' formation energies by 0.07 eV on average (2.3% of their size, and 0.29 eV at most). VASP in our DFT code's place moved 7 barriers by 0.01 eV on average (0.3% of their size, and 0.02 eV at most), and 4 vacancies' formation energies by 0.01 eV on average (0.3% of their size, and 0.02 eV at most). The search can miss a lower path or form. Of 53 routes that a test searched again, twice as hard and with other potentials, 4 ended with a saddle or a resting form over 0.1 eV lower, and 2 with one that much higher, by up to 23% of the barrier. Binding energies are less sure in proportion. The denser mesh moved 7 of them by 0.03 eV on average (9% of their size, and 0.06 eV at most), and the larger cells moved 10 by 0.04 eV (10%, and 0.14 eV at most).", "host": {"name": "Cu", "structure": "face-centred cubic", "space_group": "Fm-3m (225)", "r²SCAN lattice constants, Å": [3.576, 3.576, 3.576], "r²SCAN bulk modulus, GPa": 162, "supercell": "108 sites, at least 10.73 Å from their images"}, "values": {"migration barrier, eV": {"r²SCAN": 0.65, "PBEsol": 0.66, "RPBE": 0.56, "optB86b-vdW": 0.56}, "vacancy's formation energy, eV": {"r²SCAN": 1.16, "PBEsol": 1.25, "RPBE": 0.96, "optB86b-vdW": 1.14}, "activation energy with equilibrium vacancies, eV": {"r²SCAN": 1.79, "PBEsol": 1.87, "RPBE": 1.5, "optB86b-vdW": 1.68}, "binding energy of the lowest pair, eV": {"r²SCAN": 0.03, "PBEsol": 0.03, "RPBE": 0.02, "optB86b-vdW": 0.02}, "activation energy at a fixed concentration of vacancies, eV": {"r²SCAN": 0.63, "PBEsol": 0.62, "RPBE": 0.54, "optB86b-vdW": 0.54}, "r²SCAN binding energy of a pair 4.38 Å apart, eV": -0.01, "the path's highest hop that moves the guest": {"in which": "the guest moves 2.66 Å", "its top over the lowest pair, eV": {"r²SCAN": 0.64, "PBEsol": 0.61, "RPBE": 0.56, "optB86b-vdW": 0.55}}, "directions": "That barrier is for travel in all three dimensions.", "agreement": "r²SCAN, PBEsol, RPBE and optB86b-vdW put the migration barrier from 0.56 to 0.66 eV, a spread of 15% of r²SCAN's value."}, "rates": {"about": "Each is log₁₀ of a rate in s⁻¹, as ν exp(−E/kT) with that functional's energy. ν is 2.9 THz, the frequency in a sine-shaped well of the limiting hop's r²SCAN height, length and mass. That leaves out the entropy and the number of equivalent hops, which can add two or more decades, and an error of 0.1 eV is 0.75 decades at 400 °C.", "one pair's passages over the highest saddle": {"100 °C": {"r²SCAN": 3.6, "PBEsol": 3.6, "RPBE": 4.9, "optB86b-vdW": 4.9}, "400 °C": {"r²SCAN": 7.6, "PBEsol": 7.5, "RPBE": 8.3, "optB86b-vdW": 8.2}, "800 °C": {"r²SCAN": 9.4, "PBEsol": 9.4, "RPBE": 9.8, "optB86b-vdW": 9.8}}, "one guest atom's, with equilibrium vacancies": {"100 °C": {"r²SCAN": -11.7, "PBEsol": -12.9, "RPBE": -7.8, "optB86b-vdW": -10.2}, "400 °C": {"r²SCAN": -0.9, "PBEsol": -1.6, "RPBE": 1.2, "optB86b-vdW": -0.1}, "800 °C": {"r²SCAN": 4.1, "PBEsol": 3.7, "RPBE": 5.4, "optB86b-vdW": 4.6}}}, "the lowest form, in r²SCAN": {"form": "The guest is on a site of Cu, 0.02 Å from its centre. Empty site: Cu (3.6 Å from the guest).", "guest's nearest atoms' distances, Å": {"Cu": [2.48, 2.48, 2.48, 2.48, 2.48, 2.48, 2.48, 2.48, 2.5, 2.5, 2.5, 2.5]}, "guest's Bader charge, e": 1.28, "guest's Bader volume, Å³": 3.8, "guest's moment, μB": 0.0, "relaxation volume, Å³": -6.7, "atoms around the guest (x y z from it, Å)": "Cu 0.00 1.74 1.76; Cu -1.74 0.00 1.76; Cu 0.00 -1.74 1.76; Cu 1.74 0.00 1.76; Cu 1.76 -1.76 -0.01; Cu -1.76 1.76 -0.01; Cu 1.76 1.76 -0.01; Cu -1.76 -1.76 -0.01; Cu 0.00 -1.76 -1.78; Cu 0.00 1.76 -1.78; Cu -1.76 0.00 -1.78; Cu 1.76 0.00 -1.78"}, "the highest saddle, in r²SCAN": {"on a hop in which": "an atom of Cu moves 2.38 Å", "that atom's nearest atoms' distances, Å": {"Be": [2.23], "Cu": [2.32, 2.35, 2.43, 2.59, 2.59, 2.86, 2.86]}, "guest's nearest atoms' distances, Å": {"Cu": [2.23, 2.34, 2.34, 2.4, 2.44, 2.44, 2.45, 2.45, 2.55, 2.55, 2.66]}, "guest's Bader charge, e": 1.36, "guest's Bader volume, Å³": 3.3, "guest's moment, μB": 0.0, "relaxation volume, Å³": -5.6, "atoms around the guest (x y z from it, Å)": "Cu 0.86 0.86 1.88; Cu -1.72 0.07 -1.59; Cu 0.07 -1.72 -1.59; Cu -1.69 -1.69 0.20; Cu 1.84 0.06 -1.60; Cu 0.06 1.84 -1.60; Cu 1.82 -1.62 0.23; Cu -1.62 1.82 0.23; Cu 0.10 -1.62 1.97; Cu -1.62 0.10 1.97; Cu 1.88 1.88 0.06; Cu 0.06 0.06 -3.38; Cu -3.48 0.08 0.22; Cu 0.08 -3.48 0.22"}, "path": {"about": "Energies here are r²SCAN's with the quicker settings, over form A, which is the lowest with the final ones. These hops can be repeated without end, and each round advances the guest by 1.26 Å along [0 1 1] on average.", "forms": {"A": {"energy, eV": 0.0, "form": "The guest is on a site of Cu, 0.02 Å from its centre. Empty site: Cu (3.6 Å from the guest)."}, "B": {"energy, eV": 0.05, "form": "The guest is on a site of Cu, 0.07 Å from its centre. Empty site: Cu (2.6 Å from the guest)."}}, "hops": [{"from": "B", "to": "B", "in which": "an atom of Cu moves 2.38 Å", "top, eV": 0.68}, {"from": "B", "to": "B", "in which": "the guest moves 2.66 Å", "top, eV": 0.7}]}, "run_times": ["r²SCAN relaxation of the perfect supercell, in our DFT code (108 atoms): 44 s on 16 vCPUs (AMD EPYC).", "r²SCAN single points at the full cutoff, on the fine mesh with a search for lower electronic states, and on the coarse mesh, in our DFT code, 2 runs (107 to 108 atoms): 1,028 to 1,082 s each on 16 vCPUs (AMD EPYC).", "single points in PBEsol, RPBE, optB86b-vdW, in our DFT code, 2 runs (107 to 108 atoms): 155 to 160 s each on 8 vCPUs (AMD EPYC).", "relaxations of a reference crystal or molecule in each functional, in our DFT code, 4 runs (1 to 2 atoms): 7 to 18 s each on 8 vCPUs (AMD EPYC, Intel Xeon).", "a search for forms and paths with the learned potential PET-MAD-S 1.6, which only proposes structures (107 atoms): 323 s on 8 vCPUs (Intel Xeon).", "a stretch of the search for the lowest path, which is many r²SCAN relaxations and elastic bands, in our DFT code (107 atoms): 31 s on one H100.", "r²SCAN single points at the full cutoff, on the fine mesh with a search for lower electronic states, and on the coarse mesh, in our DFT code, 5 runs (107 to 108 atoms): 37 to 52 s each on one H100.", "single points in PBEsol, RPBE, optB86b-vdW, in our DFT code, 2 runs (107 to 108 atoms): 15 to 28 s each on one H100.", "a search for single sites' forms with the learned potential PET-MAD-S 1.6, which only proposes structures, 2 runs (107 to 108 atoms): 99 to 131 s each on 4 vCPUs (AMD EPYC).", "r²SCAN relaxations of one site, in our DFT code, 2 runs (107 to 108 atoms): 48 to 70 s each on 8 vCPUs (AMD EPYC)."]}